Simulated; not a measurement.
{"formula": "BiAl2Se4", "space_group": "P4/nnc", "property": "dielectric response", "method": {"name": "r²SCAN perturbation theory for the field, and r²SCAN+rVV10 finite displacements for the vibrations, at 0 K", "program": "dft", "known_error": "In our tests of r²SCAN on salts of Pb or Bi, without spin–orbit coupling, the static permittivity was typically 17% from the measured one and up to 68% (12 crystals), and no electronic permittivity under 10 was compared with a measurement."}, "notes": ["The indices and the reflectance, at normal incidence, hold well below the gap and above the vibrations, and the polarisability is by Clausius and Mossotti's relation. A single permittivity is a mean over directions, and the single index and the reflectance follow from the mean electronic permittivity. The principal indices are listed lowest first, and the birefringence is their spread.", "Tensors have x along a and y in the plane of a and b, and a Born tensor is that of the atom at its site's listed position, with a row for each direction of the field. An element's sites are numbered in the structure's order.", "The listed frequencies are harmonic, at Γ and transverse, with each degenerate set given once. Stability away from Γ wasn't calculated.", "The remaining notes are on the crystal's structure and ground state.", "Without spin–orbit coupling, the gap in r²SCAN+rVV10 of a compound of Pb, Bi or Po can be far wider than the real one, as it is in PbTe and Bi₂Te₃.", "With spin–orbit coupling a gap in r²SCAN+rVV10 is usually too narrow, so it needn't be nearer the real one than the gap without."], "caution": "The crystal's structure or ground state is in some doubt; see the notes after the results.", "values": {"static_permittivity": 14.4, "electronic_permittivity": 7.02, "ionic_permittivity": 7.35, "refractive_index": 2.65, "principal_refractive_indices": [2.528, 2.708, 2.708], "birefringence": 0.181, "reflectance_below_the_gap": 0.204, "electronic_polarisability_Å3_per_formula_unit": 30.1, "static_permittivity_tensor": [[17.2, 0, 0], [0, 17.2, 0], [0, 0, 8.73]], "electronic_permittivity_tensor": [[7.34, 0, 0], [0, 7.34, 0], [0, 0, 6.39]], "born_charges_e": [{"site": "Bi", "mean": 3.37, "tensor": [[4.66, 0.88, 0], [-0.88, 4.66, 0], [0, 0, 0.78]]}, {"site": "Al1", "mean": 2.43, "tensor": [[3.24, 0, 0], [0, 1.05, 0], [0, 0, 2.99]]}, {"site": "Al2", "mean": 2.57, "tensor": [[2.17, -1.17, 0], [1.17, 2.17, 0], [0, 0, 3.38]]}, {"site": "Se", "mean": -2.09, "tensor": [[-1.1, 0.11, -0.04], [-0.39, -3.39, 0.05], [-0.04, 0.16, -1.79]]}], "infrared_active_frequencies_cm-1": [47, 57, 59, 84, 92, 101, 126, 126, 136, 177, 297, 307, 341, 354, 361, 449], "permittivity_that_each_adds": [0.02, 1.01, 0.09, 2.84, 0.08, 0.41, 1.33, 0.0, 0.07, 0.0, 0.0, 0.0, 0.69, 0.73, 0.07, 0.0], "other_optical_frequencies_cm-1": [34, 44, 57, 64, 76, 79, 97, 102, 109, 111, 113, 113, 115, 121, 122, 123, 126, 127, 128, 131, 132, 136, 137, 176, 178, 186, 203, 205, 208, 210, 215, 216, 298, 307, 342, 362, 375, 390, 393, 417, 422, 426], "highest_polar_longitudinal_frequency_cm-1": 449}, "structure": {"origin_choice": 2, "cell": {"a": 7.793, "c": 12.445}, "sites": [["Bi", "4e", 0.25, 0.25, 0.1235], ["Al", "4c", 0.25, 0.75, 0.75], ["Al", "4d", 0.25, 0.75, 0], ["Se", "16k", 0.0785, 0.5893, 0.1253]], "relaxed_in": "r²SCAN+rVV10", "starting_structure": "a calculated one from the Materials Project"}, "ground_state": {"method": "r²SCAN+rVV10", "program": "dft", "energy_above_hull_meV_per_atom": 0, "magnetic_order": "none"}, "notes_on_the_results": {"notes": ["Of the 7.35 that the ions add to the mean permittivity, 2.84 comes from the vibration at 84 cm⁻¹ (kinetic energy 52% Se and 40% Bi), 1.33 from that at 126 cm⁻¹ (90% Se) and 1.01 from that at 57 cm⁻¹ (54% Se, 30% Bi and 16% Al). The polar vibrations' mean frequency, weighted by what each adds and taken over inverse squares, is 91 cm⁻¹.", "The lowest optical vibration's kinetic energy is 60% Bi and 36% Se, and the highest one's 92% Al.", "The structure's symmetry forbids piezoelectricity.", "The remaining notes are on the crystal's structure and ground state.", "The ground state's band edges weren't searched for again with spin–orbit coupling, so its gap with that may be too wide."]}, "run_times": {"this_property": ["r²SCAN+rVV10 finite-difference Γ-point phonons with their ground state (28 atoms, 36 k-points): 6.4 min on 16 vCPUs (AMD EPYC).", "r²SCAN DFPT permittivity and Born charges with their ground state (28 atoms, 36 k-points, further k-points of its own for the field's response): 85 s on 4 vCPUs (AMD EPYC 9R45).", "Together these used 1.8 vCPU-hours."]}}